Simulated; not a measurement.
{"material": "amorphous SiO₂/largely crystalline HfO₂ with an oxide layer of 50% Be and 50% Ge", "family": "dipole layers between amorphous silica and largely crystalline hafnia", "design": {"dopant": "Be", "codopant": "Ge", "share": 50}, "added_cations_1e14_per_cm2": {"Be": 3.63, "Ge": 3.63}, "method": "Learned potentials made this structure. NEP89 quenched the two films, and PET-MAD relaxed them, and then, with every mass set to 25 u, melted the middle of the stack at 5000 K, held it at 3200 K for 4.5 ps, cooled it to 1400 K in 9 ps and then to 100 K, and relaxed it. r²SCAN at 500 eV (PAW, Γ point, dipole correction) then relaxed it for up to 12 steps, towards 0.12 eV/Å. Atoms tagged 0 stayed where the potentials put them, and those tagged 2 moved as one body. The undoped stacks' and crystalline oxides' values were calculated beforehand in the DFT code, with the same PAW files. A threshold shift is the vacuum step of a blank, which is the same stack with a layer of HfO₂, less this stack's.", "check_against_measurements": "This method missed its check: for six elements, differences between mean shifts were 0.32 V off, where 0.25 was allowed and predicting no change gives 0.44. That supports a large change's direction, and not its size. The other quantities are unchecked. No measured shift was compared for Be. No measured shift was compared for Ge.", "limits": "There is no silicon channel, gate metal or fixed charge, and the layer was put at the interface by hand. The potentials have no explicit long-range electrostatics. PET-MAD's energies favour large dipoles more than r²SCAN's do, so it probably exaggerates differences between layers. The slab's free faces can set its gap. The melt's height is fixed by an assumed volume for each oxide, which the added thickness mostly repeats.", "note": "This is one small glass. Its step scatters from glass to glass by 0.6 to 1.2 V, depending on the layer, so only the mean of many is a prediction. A state's shares are as the DFT code divides it among the atoms, and another division would give other shares.", "zero_of_the_shifts": "The blank only adds HfO₂ to HfO₂, which should shift nothing, yet its vacuum step lies 0.26 ± 0.05 V from that of the stack with no layer, for an unknown cause. So the zero of these shifts is unsure by about that much, and those from the blank were mostly more negative than the measured ones.", "threshold_shift_of_all_cells_V": {"mean": 0.158, "standard_error": 0.072, "cells": 126, "mean_from_the_stack_with_no_layer": 0.423}, "r2SCAN": {"vacuum_step_hafnia_less_silica_eV": -1.406, "slab_gap_eV": 4.411, "highest_filled_state_shares": {"Si": 0.0, "O": 0.94, "Hf": 0.05, "Be": 0.0, "Ge": 0.0}, "lowest_empty_state_shares": {"Si": 0.0, "O": 0.4, "Hf": 0.6, "Be": 0.0, "Ge": 0.0}, "threshold_shift_V": -0.378, "largest_force_left_eV_per_angstrom": 0.119, "dopants": {"Be": {"effective_coordination_number": 3.19, "oxygen_bond_angstrom": 1.557, "share_of_its_oxygens_on_Si": 0.67, "share_of_its_oxygens_on_Hf": 0.25}, "Ge": {"effective_coordination_number": 4.33, "oxygen_bond_angstrom": 1.79, "share_of_its_oxygens_on_Si": 0.47, "share_of_its_oxygens_on_Hf": 0.53}}, "Si_O_Si_bridges": 37, "oxygens_on_one_Si": 20, "O_O_bonds": 0}, "structure_from_the_learned_potentials": {"cell_angstrom": [10.5, 10.5, 29.0], "elements": "Si Si Si O O Si O Si O O O O O Si O Si O Si O O O Si O O Si O O O O O Si Si Si O Si Si O Si O O O O Si O Si O O O O O Si Si O O O Si Si O O O Si O O Si O O O O O O O O O O Hf O Hf Hf Hf O O Hf O O O O O O Hf Hf O Hf Hf O O Hf Hf O O Hf Hf Hf O O O Hf O Hf O Hf Hf O O O O O Hf O O Hf O O O O O O O O O O Hf O O O O O Hf O O Hf O O O Hf O O O Be O O O Ge Be O O O O O Ge Ge O Be Ge Be", "tags": "01111111100001010101110111110010001100111110011111000000000100001001011121112222112112211221212212122121211122121112112211112121121122212122222111111111111111111111", "positions_angstrom": [[6.223, 4.49, 6.84], [6.247, 3.748, 9.922], [1.283, 5.12, 14.138], [2.797, 1.824, 15.134], [0.355, 9.91, 11.588], [1.528, 5.859, 11.01], [0.949, 4.968, 9.783], [4.292, 4.345, 14.137], [8.768, 8.044, 17.461], [4.187, 0.811, 6.189], [7.568, 8.087, 6.291], [6.368, 3.982, 8.367], [7.666, 4.291, 6.092], [8.792, 6.713, 12.542], [9.73, 7.758, 7.772], [1.787, 1.829, 16.363], [4.166, 2.169, 8.383], [6.316, 5.013, 16.597], [9.373, 4.705, 8.026], [4.429, 2.84, 13.516], [0.746, 0.601, 16.243], [3.571, 1.477, 13.768], [4.89, 8.663, 6.644], [1.005, 6.374, 15.163], [9.7, 2.847, 13.899], [5.209, 7.388, 11.431], [5.328, 4.654, 15.348], [7.817, 7.722, 11.85], [3.679, 10.112, 8.483], [10.27, 10.38, 7.499], [6.915, 9.473, 9.29], [9.988, 9.17, 8.513], [6.169, 7.696, 7.1], [6.127, 0.39, 8.664], [6.334, 8.397, 11.968], [4.571, 5.934, 11.46], [9.416, 6.224, 5.742], [9.2, 7.764, 6.237], [9.526, 3.294, 10.214], [3.129, 5.918, 10.777], [6.453, 9.548, 10.846], [9.11, 6.971, 14.033], [1.35, 8.913, 10.73], [8.571, 9.499, 9.19], [10.389, 3.931, 9.039], [2.54, 1.016, 12.564], [8.611, 3.191, 12.697], [6.83, 2.668, 10.857], [0.906, 7.361, 11.08], [6.071, 8.665, 13.539], [9.216, 4.729, 6.396], [3.746, 9.859, 6.862], [6.428, 7.874, 8.723], [5.076, 3.48, 6.234], [2.205, 9.547, 6.322], [0.645, 10.102, 6.166], [0.906, 2.618, 6.497], [0.977, 9.071, 9.133], [0.717, 1.18, 5.694], [5.516, 4.988, 10.526], [3.995, 2.358, 6.763], [5.842, 6.102, 6.801], [2.51, 2.918, 6.371], [4.596, 0.791, 9.145], [4.344, 0.992, 10.684], [0.59, 2.769, 8.117], [10.373, 3.712, 5.82], [2.839, 9.293, 11.106], [10.183, 8.895, 5.471], [2.75, 4.582, 14.596], [4.578, 0.231, 13.856], [4.668, 5.344, 12.94], [9.672, 4.598, 21.707], [4.157, 9.264, 16.112], [6.48, 2.2, 19.346], [9.778, 10.106, 14.18], [0.924, 0.462, 22.0], [6.172, 8.371, 23.097], [2.668, 3.124, 23.099], [6.172, 9.845, 21.708], [4.37, 8.432, 19.596], [9.676, 1.981, 19.475], [6.172, 1.872, 21.514], [1.073, 0.703, 19.839], [2.426, 6.492, 17.567], [4.42, 1.828, 23.472], [0.922, 1.833, 23.472], [0.475, 8.606, 16.345], [4.522, 9.901, 18.133], [9.672, 3.126, 23.099], [2.674, 9.848, 21.713], [9.424, 7.17, 19.319], [6.169, 3.123, 23.099], [0.878, 3.204, 19.352], [0.922, 7.081, 23.473], [9.675, 8.375, 23.101], [2.364, 7.88, 15.983], [2.672, 1.875, 21.514], [9.562, 0.461, 18.122], [4.422, 0.461, 21.999], [4.42, 5.709, 21.992], [6.202, 7.356, 19.393], [6.175, 7.121, 21.51], [10.041, 5.83, 17.688], [7.918, 1.828, 23.47], [7.772, 9.904, 17.967], [1.662, 9.683, 14.298], [0.896, 10.095, 18.12], [7.923, 7.078, 23.466], [0.921, 5.714, 21.996], [2.504, 7.472, 19.392], [0.918, 4.275, 23.525], [7.876, 0.739, 19.91], [3.126, 3.969, 18.16], [4.715, 3.223, 19.807], [4.421, 4.269, 23.52], [1.209, 4.747, 18.034], [1.052, 5.927, 19.832], [9.678, 1.877, 21.515], [2.673, 8.373, 23.099], [3.502, 7.674, 14.307], [6.11, 8.708, 17.869], [1.083, 3.234, 16.663], [7.422, 0.873, 13.101], [7.92, 4.27, 23.521], [7.812, 6.004, 19.825], [9.674, 9.847, 21.712], [4.392, 5.925, 19.857], [8.198, 3.168, 19.127], [6.171, 4.595, 21.707], [2.825, 2.236, 19.488], [2.599, 1.213, 17.707], [4.424, 7.076, 23.466], [2.671, 7.124, 21.512], [9.683, 7.127, 21.513], [0.62, 8.446, 19.325], [7.921, 5.71, 21.994], [7.907, 8.55, 19.666], [2.669, 4.597, 21.71], [7.922, 0.459, 21.999], [4.424, 9.518, 23.524], [7.921, 9.519, 23.525], [0.924, 9.523, 23.529], [9.419, 6.816, 16.057], [7.684, 10.199, 15.954], [0.311, 1.877, 13.248], [6.029, 3.736, 17.679], [7.514, 2.108, 12.229], [7.733, 5.595, 16.161], [8.878, 2.144, 15.093], [6.129, 0.776, 17.981], [0.819, 0.185, 13.091], [0.42, 9.828, 15.291], [9.136, 5.505, 11.648], [1.325, 5.289, 12.524], [2.617, 9.009, 17.907], [5.532, 6.047, 17.673], [10.448, 4.206, 14.369], [4.679, 4.631, 18.653], [8.286, 0.526, 14.572], [4.185, 0.672, 19.791], [3.297, 0.202, 11.41], [4.571, 9.064, 14.396], [9.14, 3.987, 11.464]]}, "structure_after_r2SCAN": {"cell_angstrom": [10.5, 10.5, 29.0], "elements": "Si Si Si O O Si O Si O O O O O Si O Si O Si O O O Si O O Si O O O O O Si Si Si O Si Si O Si O O O O Si O Si O O O O O Si Si O O O Si Si O O O Si O O Si O O O O O O O O O O Hf O Hf Hf Hf O O Hf O O O O O O Hf Hf O Hf Hf O O Hf Hf O O Hf Hf Hf O O O Hf O Hf O Hf Hf O O O O O Hf O O Hf O O O O O O O O O O Hf O O O O O Hf O O Hf O O O Hf O O O Be O O O Ge Be O O O O O Ge Ge O Be Ge Be", "tags": "01111111100001010101110111110010001100111110011111000000000100001001011121112222112112211221212212122121211122121112112211112121121122212122222111111111111111111111", "positions_angstrom": [[6.223, 4.49, 6.84], [6.01, 3.62, 9.854], [1.106, 4.958, 14.02], [2.734, 1.557, 15.08], [0.27, 9.898, 11.52], [1.392, 5.882, 10.987], [0.938, 5.01, 9.712], [4.121, 4.152, 14.008], [8.496, 7.812, 17.298], [4.187, 0.811, 6.189], [7.568, 8.087, 6.291], [6.368, 3.982, 8.367], [7.666, 4.291, 6.092], [8.753, 6.655, 12.365], [9.73, 7.758, 7.772], [1.627, 1.596, 16.226], [4.166, 2.169, 8.383], [6.123, 4.808, 16.462], [9.373, 4.705, 8.026], [4.322, 2.644, 13.426], [0.569, 0.383, 16.101], [3.481, 1.282, 13.688], [4.89, 8.663, 6.644], [0.888, 6.214, 15.033], [9.556, 2.707, 13.867], [5.431, 7.06, 11.287], [5.106, 4.454, 15.246], [7.925, 7.847, 11.768], [3.679, 10.112, 8.483], [10.27, 10.38, 7.499], [6.907, 9.46, 9.277], [9.988, 9.17, 8.513], [6.169, 7.696, 7.1], [6.127, 0.39, 8.664], [6.346, 8.26, 11.865], [4.441, 5.814, 11.393], [9.416, 6.224, 5.742], [9.2, 7.764, 6.237], [9.602, 3.225, 10.217], [2.973, 6.154, 10.873], [6.332, 9.469, 10.798], [9.058, 6.792, 13.876], [1.261, 8.86, 10.732], [8.571, 9.499, 9.19], [10.389, 3.931, 9.039], [2.408, 0.861, 12.517], [8.531, 3.027, 12.616], [6.734, 2.645, 10.811], [0.662, 7.344, 11.088], [5.98, 8.447, 13.43], [9.216, 4.729, 6.396], [3.746, 9.859, 6.862], [6.428, 7.874, 8.723], [5.076, 3.48, 6.234], [2.205, 9.547, 6.322], [0.645, 10.102, 6.166], [0.906, 2.618, 6.497], [0.977, 9.071, 9.133], [0.717, 1.18, 5.694], [4.967, 4.654, 10.372], [3.995, 2.358, 6.763], [5.842, 6.102, 6.801], [2.51, 2.918, 6.371], [4.596, 0.791, 9.145], [4.257, 0.939, 10.675], [0.59, 2.769, 8.117], [10.373, 3.712, 5.82], [2.768, 9.155, 11.123], [10.183, 8.895, 5.471], [2.555, 4.338, 14.401], [4.462, 0.009, 13.681], [4.529, 5.178, 12.851], [9.423, 4.339, 21.53], [3.994, 9.087, 15.95], [6.23, 1.96, 19.19], [9.606, 9.974, 14.049], [0.674, 0.204, 21.823], [5.923, 8.112, 22.92], [2.419, 2.866, 22.922], [5.923, 9.586, 21.53], [4.118, 8.2, 19.425], [9.439, 1.756, 19.3], [5.922, 1.614, 21.337], [0.822, 0.464, 19.681], [2.202, 6.289, 17.394], [4.171, 1.569, 23.295], [0.672, 1.574, 23.295], [0.205, 8.392, 16.211], [4.281, 9.688, 17.983], [9.422, 2.868, 22.922], [2.424, 9.589, 21.536], [9.179, 6.931, 19.141], [5.919, 2.864, 22.922], [0.639, 2.966, 19.142], [0.673, 6.822, 23.296], [9.426, 8.116, 22.924], [2.153, 7.761, 15.761], [2.423, 1.616, 21.336], [9.331, 0.234, 17.95], [4.172, 0.202, 21.822], [4.17, 5.45, 21.815], [5.966, 7.137, 19.229], [5.926, 6.862, 21.333], [9.839, 5.623, 17.503], [7.668, 1.569, 23.293], [7.531, 9.694, 17.802], [1.465, 9.425, 14.229], [0.653, 9.86, 17.973], [7.673, 6.819, 23.289], [0.672, 5.455, 21.819], [2.266, 7.234, 19.203], [0.668, 4.016, 23.348], [7.627, 0.49, 19.726], [2.912, 3.758, 17.997], [4.478, 2.997, 19.656], [4.171, 4.01, 23.343], [1.007, 4.538, 17.832], [0.833, 5.668, 19.65], [9.428, 1.618, 21.338], [2.423, 8.114, 22.922], [3.374, 7.489, 14.143], [5.876, 8.502, 17.724], [0.92, 3.007, 16.474], [7.254, 0.757, 12.986], [7.671, 4.012, 23.344], [7.57, 5.767, 19.642], [9.425, 9.589, 21.535], [4.154, 5.685, 19.69], [7.949, 2.936, 19.015], [5.922, 4.336, 21.53], [2.588, 2.029, 19.335], [2.403, 0.988, 17.584], [4.174, 6.817, 23.288], [2.421, 6.866, 21.335], [9.433, 6.868, 21.336], [0.383, 8.198, 19.152], [7.671, 5.451, 21.817], [7.679, 8.315, 19.508], [2.419, 4.338, 21.533], [7.672, 0.2, 21.822], [4.175, 9.259, 23.347], [7.671, 9.261, 23.348], [0.675, 9.264, 23.352], [9.221, 6.627, 15.901], [7.479, 10.013, 15.79], [0.256, 1.766, 13.339], [5.83, 3.525, 17.539], [7.39, 2.009, 12.147], [7.524, 5.394, 15.993], [8.686, 1.992, 15.021], [5.884, 0.564, 17.802], [0.703, 0.074, 13.067], [0.18, 9.612, 15.178], [8.796, 5.388, 11.488], [1.077, 5.186, 12.416], [2.384, 8.799, 17.712], [5.326, 5.836, 17.529], [10.249, 4.103, 14.312], [4.469, 4.403, 18.491], [8.107, 0.382, 14.447], [3.959, 0.45, 19.64], [3.228, 0.08, 11.373], [4.468, 8.856, 14.257], [9.002, 3.876, 11.394]]}, "run_times": ["melt and quench of 2 cells with the learned potential PET-MAD, 64 runs (164 atoms): 3,076 to 6,267 s each on 4 vCPUs (AMD EPYC).", "r²SCAN relaxation, 128 runs (164 atoms): 103 to 547 s each on 16 vCPUs (AMD EPYC, Intel Xeon).", "HSE06 single point, 4 runs (164 atoms): 415 to 1,285 s each on 16 vCPUs (AMD EPYC, Intel Xeon)."]}